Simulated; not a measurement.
{"formula": "Sc2PtSn", "space_group": "P2_1/m", "property": "optical response and colour of a metal", "method": {"name": "r²SCAN", "program": "dft", "known_error": "In our tests on 21 metals, its reflectance near 633 nm missed the measured one by 4 percentage points in the median, but by 19 to 28 in copper, TiN and AuAl₂, and in an earlier test by 38 in VN."}, "notes": ["The spectrum is that of independent particles, without local fields or spin–orbit coupling. The free electrons' damping isn't calculated, but taken as 0.1 eV. The transitions between bands are smeared by 0.1 eV, and their lifetimes, which would smooth peaks and dips, are left out.", "A reflectance is a flat surface's at normal incidence, and the colour is that of its mirror reflection in daylight. They and ε are means over polarisations. The film is free-standing and has that mean ε, and the sunlight is AM1.5G. The sphere is far smaller than the wavelength, and a value for a range is a mean over photon energy."], "structure": {"cell": {"a": 5.722, "b": 4.416, "c": 7.112, "beta": 112.17}, "sites": [["Sc", "2e", 0.1679, 0.25, 0.4371], ["Sc", "2e", 0.2564, 0.25, 0.9181], ["Pt", "2e", 0.6489, 0.25, 0.3085], ["Sn", "2e", 0.6956, 0.25, 0.7718]], "relaxed_in": "r²SCAN", "starting_structure": "a calculated one from the Alexandria database"}, "values": {"unscreened_plasma_energy_of_free_electrons_eV": null, "polarisation_of_plasmon_and_onset": "none, as they are those of the mean ε", "lowest_plasmon_eV": null, "interband_onset_eV": null, "reflectance_percent": {"450 nm": 45, "550 nm": 52, "633 nm": 55, "650 nm": 55}, "permittivity_at_633_nm": {"ε1": 0.36, "ε2": 20}, "interband_ε2": {"0.5 eV": 28, "0.75 eV": 42, "1 eV": 45, "1.25 eV": 35, "1.5 eV": 25, "2 eV": 20, "3 eV": 10, "5 eV": 11}, "colour_CIELAB": {"L*": 77, "a*": 1, "b*": 7, "C*": 7}, "sunlight_absorbed_by_an_opaque_piece_percent": 45, "daylight_through_a_10_nm_film_percent": 26, "width_of_hyperbolic_range_eV": 0.0, "absorption_of_a_small_sphere_in_water_um2_per_um3": {"400 to 700 nm": 18, "700 to 1350 nm": 3.9}, "mean_interband_ε2_from_800_to_2500_nm": 36}, "ground_state": {"method": "r²SCAN", "program": "dft", "energy_above_hull_meV_per_atom": 0, "magnetic_order": "none"}, "notes_on_the_results": {"notes": ["In this method it is a semimetal, whose few free carriers depend on how the Fermi level is smeared. Their plasma energy comes out about 1.4 eV (1.6 at 9° from c, 1.4 nearly perpendicular to the bc plane and 1.2 along b), which is too rough to count as a value, and the plasmon gets none either.", "Up to 8 eV, the mean ε₂ of the transitions between bands has local peaks of 45 at 0.9 eV and 12 at 4.4 eV. It is already over 1 at 0.3 eV, the lowest energy that is looked at, so no onset is given.", "At 633 nm, by axis, ε is −5.4 + 15i at 12° from c, 0.70 + 26i along b and 5.8 + 20i at 10° from a. Depending on the polarisation, the reflectance runs from 50 to 58%, a contrast of 8 points.", "The absorption of a small sphere of it in water has no strong, clear peak between 0.5 and 5 eV, but rises to 47 μm² per μm³ by 5 eV. The sphere's plasmon needs ε₁ near −3.5 and a small ε₂.", "From 1.00 eV to 3.09 eV, ε₁ is negative for one polarisation and positive for another, and that is the widest of several such stretches. But to count as hyperbolic it has to be larger in size than ε₂ in both, and no such range is 0.05 eV wide. Within that stretch it comes nearest at 1.52 eV, where ε is −14 + 24i at 7° from c and 15 + 24i along b."]}, "run_times": {"this_property": ["r²SCAN single point with independent-particle optics (8 atoms, 336 k-points, 78 empty bands, k·p interpolation between the k-points): 50 min on 4 vCPUs (AMD EPYC)."]}}